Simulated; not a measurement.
{"formula": "Cr2Ti6O15", "space_group": "P-1", "property": "relaxed structure and formation energy", "method": {"name": "r²SCAN+U (U = 1 eV on Cr and 1.4 eV on Ti)", "program": "dft", "known_error": "On oxides and halides with a U in our tests, it missed measured formation enthalpies by 0.03 eV per atom and volumes by 1% on average. Its competing phases and elements may have used any of our builds. Put on one zero, their energies agreed within 0.13 meV per atom in nine of ten, but about one magnetic run in fifty ended in another state."}, "notes": ["A learned potential took the relaxation's first steps, and DFT finished it. No distortion of lower symmetry was looked for, except any that an order of spins or orbitals brings, so the crystal may be unstable against one.", "The hull is built from a list of measured and predicted phases of these elements, in the same method. Most of those were relaxed by a learned potential and then loosely by DFT, which in a few left the potential's cell as it was.", "The energies of the metals with a U, and of O₂, F₂ and Cl₂, each have a shift that is fitted to measured formation enthalpies.", "A label such as Cr1 counts that element's sites, in the structure's order.", "The formation energy is relative to Cr's fitted energy, Ti's fitted energy and O₂'s fitted energy.", "Our list of phases has no other structure of this formula, so none was compared.", "Its gap is called direct or indirect in the zone of the magnetic cell, which is twice as large as the crystal's primitive cell and folds its bands.", "In our tests on oxides, the gap in r²SCAN with a U missed measured ones by 0.5 eV on average, and was about as often too wide as too narrow.", "r²SCAN+U can choose the wrong magnetic order, or give one to a crystal that really has none."], "values": {"formation_energy_eV_per_atom": -3.075, "energy_above_hull_meV_per_atom": 25, "band_gap_eV": 1.68, "gap_is_direct": false, "least_direct_gap_eV": 1.76, "density_g_per_cm3": 4.4, "volume_Å3_per_atom": 10.36, "magnetic_order": "antiferromagnetic", "kind_of_order_is_decided_in_this_method": true, "net_moment_μB_per_formula_unit": 0.0, "dimensions_of_bonding": 3, "is_polar": false, "nearest_neighbours_Å": {"Ti–O": 1.87, "Cr–O": 1.93}, "neighbours": {"Cr1 and Cr2": "6 O at 1.93 to 2.06 Å [CrO₆ octahedron, angles 80 to 103°]", "Ti1, Ti2, Ti3, Ti4, Ti5 and Ti6": "6 O at 1.87 to 2.16 Å [TiO₆ octahedron, uneven bonds, angles 81 to 104°]", "O1, O4, O5, O7, O9, O10, O11, O12 and O14": "3 Ti at 1.87 to 2.03 Å", "O2": "2 Ti at 1.96 and 2.16 Å and 2 Cr at 2.05 and 2.06 Å", "O3 and O6": "3 Cr at 1.98 to 2.05 Å and 1 Ti at 2.03 to 2.04 Å", "O8": "2 Ti at 1.92 and 1.94 Å and 1 Cr at 1.95 Å", "O13": "1 Ti at 1.89 Å and 2 Cr at 1.93 Å", "O15": "2 Ti at 1.91 and 1.97 Å and 1 Cr at 1.94 Å"}, "shortest_distances_of_other_pairs_Å": {"Cr–Cr": 2.62, "Cr–Ti": 2.92, "Ti–Ti": 2.94}, "lowest_mixture_of_other_formulas": [{"formula": "TiO2", "space_group": "I4_1/amd", "share_of_atoms": 0.783, "formation_energy_eV_per_atom": -3.301, "structure_is_from": "the Materials Project"}, {"formula": "Cr2O3", "space_group": "R-3c", "share_of_atoms": 0.217, "formation_energy_eV_per_atom": -2.375, "structure_is_from": "the Materials Project"}], "energy_above_that_mixture_meV_per_atom": 25}, "structure": {"cell": {"a": 5.465, "b": 7.156, "c": 13.34, "alpha": 100.53, "beta": 97.27, "gamma": 108.55}, "sites": [["Cr", "2i", 0.2017, 0.2151, 0.0414], ["Cr", "2i", 0.2122, 0.7134, 0.0397], ["Ti", "2i", 0.1465, 0.9619, 0.8215], ["Ti", "2i", 0.1647, 0.4732, 0.8315], ["Ti", "2i", 0.1644, 0.6003, 0.4318], ["Ti", "2i", 0.1772, 0.1056, 0.4382], ["Ti", "2i", 0.4952, 0.6906, 0.6977], ["Ti", "2i", 0.4966, 0.1864, 0.7001], ["O", "2i", 0.0715, 0.8475, 0.4767], ["O", "2i", 0.0833, 0.2352, 0.8918], ["O", "2i", 0.0856, 0.4518, 0.0821], ["O", "2i", 0.1234, 0.0201, 0.6877], ["O", "2i", 0.1443, 0.6438, 0.2903], ["O", "2i", 0.1918, 0.9423, 0.9726], ["O", "2i", 0.1944, 0.5677, 0.5747], ["O", "2i", 0.2206, 0.1768, 0.1825], ["O", "2i", 0.2348, 0.7317, 0.7796], ["O", "2i", 0.2656, 0.3595, 0.3906], ["O", "2i", 0.4, 0.4357, 0.7429], ["O", "2i", 0.4166, 0.0566, 0.3478], ["O", "2i", 0.4283, 0.6369, 0.948], ["O", "2i", 0.468, 0.2256, 0.5561], ["O", "2i", 0.4892, 0.8515, 0.1619]], "relaxed_in": "r²SCAN+U (U = 1 eV on Cr and 1.4 eV on Ti)", "before_relaxation": {"source": "a calculated one from the Open Quantum Materials Database", "space_group": "P-1", "cell": {"a": 5.506, "b": 7.154, "c": 13.362, "alpha": 100.72, "beta": 96.69, "gamma": 108.98}, "sites": [["Cr", "2i", 0.2045, 0.2152, 0.0424], ["Cr", "2i", 0.2161, 0.7136, 0.0401], ["Ti", "2i", 0.143, 0.9634, 0.8208], ["Ti", "2i", 0.1615, 0.4706, 0.8301], ["Ti", "2i", 0.164, 0.5993, 0.4313], ["Ti", "2i", 0.1779, 0.1063, 0.4387], ["Ti", "2i", 0.4921, 0.6917, 0.6974], ["Ti", "2i", 0.4941, 0.1863, 0.6992], ["O", "2i", 0.0695, 0.8455, 0.476], ["O", "2i", 0.0809, 0.2333, 0.8918], ["O", "2i", 0.085, 0.4509, 0.083], ["O", "2i", 0.1213, 0.0199, 0.6864], ["O", "2i", 0.1448, 0.6434, 0.2901], ["O", "2i", 0.1933, 0.9418, 0.9717], ["O", "2i", 0.1946, 0.5702, 0.575], ["O", "2i", 0.2239, 0.1746, 0.1836], ["O", "2i", 0.232, 0.7309, 0.7794], ["O", "2i", 0.2676, 0.3606, 0.3912], ["O", "2i", 0.3994, 0.435, 0.7415], ["O", "2i", 0.4171, 0.0552, 0.3483], ["O", "2i", 0.4276, 0.6321, 0.9468], ["O", "2i", 0.4681, 0.2249, 0.5557], ["O", "2i", 0.4926, 0.8509, 0.1623]]}}, "notes_on_the_results": {"notes": ["Through its 6 O, each Cr shares a face with 1 Cr, edges with 1 Cr and 2 Ti, and corners with 3 Cr (Cr–O–Cr 125 to 128°) and 4 Ti. Through their 6 O, Ti1 and Ti2 each share edges with 2 Cr and 1 Ti, and corners with 3 Cr and 5 Ti (Ti–O–Ti 122 to 131°). Through their 6 O, Ti3 and Ti4 each share edges with 2 Ti, and corners with 8 Ti (Ti–O–Ti 129 to 132°). Through their 6 O, Ti5 and Ti6 each share edges with 2 Ti, and corners with 1 Cr and 7 Ti (Ti–O–Ti 128 to 131°).", "The TiO₂ in the mixture lies 8 meV per atom below its usual form, which is in space group P4_2/mnm (COD 9001681).", "Occupations of the d shells' natural orbitals, out of 1 for each spin, with U = 1 eV on Cr and 1.4 eV on Ti: Cr1, majority 0.98, 0.97 × 2, 0.32, 0.30 and minority 0.24, 0.23, 0.11, 0.09, 0.08; Cr2, majority 0.98, 0.97, 0.96, 0.32, 0.31 and minority 0.25, 0.23, 0.11, 0.09 × 2; Ti1, 0.30, 0.28, 0.18, 0.16, 0.14 in both spins; Ti2, majority 0.30, 0.29, 0.20, 0.16, 0.14 and minority 0.30, 0.28, 0.16 × 2, 0.14. Other sites are left out."]}, "run_times": {"relaxation_and_ground_state": ["The learned potential PET-OMat, first guess at the structure, which DFT may not use (46 atoms): 20 s on 4 vCPUs (AMD EPYC).", "r²SCAN+U single point, 44 runs: from 10 s (46 atoms, 18 k-points, light settings) to 2.3 min (92 atoms, 60 k-points, spin-polarised) on 16 vCPUs, summing to 22 min.", "r²SCAN+U relaxation, 3 runs (spin-polarised): from 37 s (46 atoms, 24 k-points, 8 steps) to 1.8 min (92 atoms, 12 k-points, 9 steps) on 16 vCPUs (AMD EPYC), summing to 3.1 min.", "r²SCAN+U single point with band energies, 2 runs (92 atoms, 60 k-points, spin-polarised): 4.9 min (bands at 45 k-points) and 6.1 min (bands at 83 k-points) on 16 vCPUs (AMD EPYC).", "Together these used 9.5 vCPU-hours."]}}